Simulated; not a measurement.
{"material": "Sn(100) on Li₂SiO₃(100) (lithium metasilicate structure)", "family": "metal films on oxides and halides", "design": {"metal": "Sn(100)", "substrate": "Li2SiO3(100)"}, "interface": "Sn(100) on Li₂SiO₃(100) (lithium metasilicate structure)", "metal_structure": "β-tin", "model": "A clean film on a clean face, at 0 K. It is strained to a common cell with at least six of its atoms to a layer, and never to a smaller one or a multiple of that, even where the two lattices match, so it usually meets the face at many different sites. The work of adhesion is the work to part them, or twice the metal's surface energy if that is less. The contact angle follows from it by the Young–Dupré equation.", "method": "r²SCAN+rVV10 with PAW at 450 eV, in the DFT code. The learned potential PET-MAD searched for the face's reconstruction and the film's placing, and DFT relaxed the lowest that it found, with the ceramic's lower half held and the film's outer layers rigid. There is no dipole correction. Each material's crystal and surface energy, and an insulator's band edges, were calculated once beforehand, and aren't among this design's timed runs.", "check_against_measurements": {"summary": "The work of adhesion was compared with published wetting, mostly read at second hand (Harding 1970, Ogino 1973, Li 1992, Gladkikh 2015, and others). Nearly all is of liquid drops, whose works were divided by 0.78, the median ratio of the liquids' measured tensions to the calculated surface energies. On 46 pairs, changes were 0.73 J/m² off, against 0.84 for predicting none, but changes of substrate alone were no better than predicting none, and Fe, Co and Ni on silica came out about 1 J/m² too low. So the least change is supported only for a change of metal. A single contact angle, fitted to all pairs, does better, at 0.60. Pairs that reacted in the laboratory were left out, though some are allowed here, such as Ti on MgO. The angle was not scored, and the height and the barrier are unchecked. Three pairs that were found later, on Y₂O₃ and BaTiO₃, were missed by 0.4 to 0.6 J/m², and leave those figures nearly as they are. Only 16 of the listed crystals were compared, so the rest are unchecked, as are films of Sb, Bi and compounds.", "properties": {"work of adhesion": {"bar": "missed, with an error in a change of 0.73 J/m² where at most 0.45 was allowed, and 73% of signs right where 80% were needed", "least_change_taken_as_resolved": "0.8 J/m²"}}, "failed": {"a work of adhesion's change between two substrates": "an error in a change of 0.68 J/m², against a bar of 0.45 and 0.60 for predicting no change"}}, "work_of_adhesion_J_per_m2": 0.32, "work_to_part_J_per_m2": 0.32, "work_to_part_before_sides_relax_J_per_m2": 0.36, "work_to_part_by_PET_MAD_J_per_m2": 0.08, "given_back_as_sides_relax_J_per_m2": {"film": 0.02, "ceramic": 0.02}, "contact_angle_degrees": 118, "metal_surface_energy_J_per_m2": 0.59, "ceramic_surface_energy_mean_of_both_faces_J_per_m2": 0.81, "first_layer_above_highest_ceramic_atom_angstrom": 2.93, "first_layer_to_nearest_ceramic_atom": {"Sn–Li": {"least_angstrom": 3.12, "mean_angstrom": 3.33, "film_atoms": 16, "film_atoms_near_the_least": 13, "near_means_within_angstrom": 0.35}, "Sn–O": {"least_angstrom": 2.4, "mean_angstrom": 3.46, "film_atoms": 16, "film_atoms_near_the_least": 1, "near_means_within_angstrom": 0.35}, "Sn–Si": {"least_angstrom": 3.73, "mean_angstrom": 4.71, "film_atoms": 16, "film_atoms_near_the_least": 1, "near_means_within_angstrom": 0.35}}, "in_the_top_angstrom_of_a_cell_of_the_bare_face": "2 Li and 2 O", "area_angstrom2": 149.0, "film_principal_strains": [0.0176, -0.0114], "angle_as_laid_between_film_shortest_in_plane_bond_and_face_shortest_repeat_degrees": 51.0, "k_mesh": [3, 2, 1], "electron_barrier_with_HSE06_edges_eV": 3.77, "ceramic_HSE06_gap_on_its_mesh_eV": 7.23, "barrier_range_over_the_middle_atoms_eV": 0.33, "barrier_definition": "The bulk's HSE06 conduction edge, lined up on the electrostatic potential at the slab's middle atoms, less the slab's r²SCAN+rVV10 Fermi level. The range is the span of those atoms' line-ups. That span is between single sites of a thin, relaxed slab, and isn't the mean's error. In 173 test designs the innermost atoms alone moved the mean by at most about 0.25 eV.", "bulk_HSE06_and_r2SCAN_edges_seconds_on_16_CPUs": 12, "crystals": ["Li₂SiO₃ is indexed in Cmc21, with a = 9.319 Å, b = 5.339 Å, c = 4.650 Å, as DFT relaxed it. It started from the Crystallography Open Database's entry 1572506, which PET-MAD relaxed first."], "structure_relaxed_by_PET_MAD": {"cell_angstrom": [[-10.679, 4.65, 0.0], [0.0, -13.951, 0.0], [0.0, 0.0, 30.606]], "elements": ["Li", "Li", "Li", "Li", "Li", "Li", "Li", "Li", "Li", "Li", "Li", "Li", "O", "O", "O", "O", "O", "O", "O", "O", "O", "O", "O", "O", "Si", "Si", "Si", "Si", "Si", "Si", "Si", "Si", "Si", "Si", "Si", "Si", "O", "O", "O", "O", "O", "O", "O", "O", "O", "O", "O", "O", "O", "O", "O", "O", "O", "O", "O", "O", "O", "O", "O", "O", "Li", "Li", "Li", "Li", "Li", "Li", "Li", "Li", "Li", "Li", "Li", "Li", "Li", "Li", "Li", "Li", "Li", "Li", "Li", "Li", "Li", "Li", "Li", "Li", "O", "O", "O", "O", "O", "O", "O", "O", "O", "O", "O", "O", "Si", "Si", "Si", "Si", "Si", "Si", "Si", "Si", "Si", "Si", "Si", "Si", "O", "O", "O", "O", "O", "O", "O", "O", "O", "O", "O", "O", "O", "O", "O", "O", "O", "O", "O", "O", "O", "O", "O", "O", "Li", "Li", "Li", "Li", "Li", "Li", "Li", "Li", "Li", "Li", "Li", "Li", "Sn", "Sn", "Sn", "Sn", "Sn", "Sn", "Sn", "Sn", "Sn", "Sn", "Sn", "Sn", "Sn", "Sn", "Sn", "Sn", "Sn", "Sn", "Sn", "Sn", "Sn", "Sn", "Sn", "Sn", "Sn", "Sn", "Sn", "Sn", "Sn", "Sn", "Sn", "Sn", "Sn", "Sn", "Sn", "Sn", "Sn", "Sn", "Sn", "Sn", "Sn", "Sn", "Sn", "Sn", "Sn", "Sn", "Sn", "Sn", "Sn", "Sn", "Sn", "Sn", "Sn", "Sn", "Sn", "Sn", "Sn", "Sn", "Sn", "Sn", "Sn", "Sn", "Sn", "Sn"], "positions_angstrom": [[-4.538, -6.996, 5.5], [-9.878, -6.996, 5.5], [-4.538, -2.346, 5.5], [-9.878, -2.346, 5.5], [-4.538, -11.646, 5.5], [-9.878, 2.305, 5.5], [-0.801, -9.321, 5.5], [-6.14, -9.321, 5.5], [-0.801, -4.671, 5.5], [-6.14, -4.671, 5.5], [-0.801, -0.02, 5.5], [-6.14, -0.02, 5.5], [-4.352, -8.863, 5.651], [-9.691, -8.863, 5.651], [-4.352, -4.212, 5.651], [-9.691, -4.212, 5.651], [-4.352, 0.438, 5.651], [-9.691, 0.438, 5.651], [-0.987, -6.538, 5.651], [-6.327, -6.538, 5.651], [-0.987, -1.887, 5.651], [-6.327, -1.887, 5.651], [-0.987, -11.188, 5.651], [-6.327, -11.188, 5.651], [-1.743, -6.943, 6.988], [-7.082, -6.943, 6.988], [-1.743, -2.292, 6.988], [-7.082, -2.292, 6.988], [-1.743, -11.593, 6.988], [-7.082, 2.358, 6.988], [-3.597, -9.268, 6.988], [-8.936, -9.268, 6.988], [-3.597, -4.618, 6.988], [-8.936, -4.618, 6.988], [-3.597, 0.033, 6.988], [-8.936, 0.033, 6.988], [-2.046, -8.6, 6.983], [-7.385, -8.6, 6.983], [-2.046, -3.95, 6.983], [-7.385, -3.95, 6.983], [-2.046, 0.701, 6.983], [-7.385, 0.701, 6.983], [-3.294, -6.275, 6.983], [-8.633, -6.275, 6.983], [-3.294, -1.625, 6.983], [-8.633, -1.625, 6.983], [-3.294, -10.926, 6.983], [-8.633, 3.026, 6.983], [-1.012, -6.565, 8.359], [-6.351, -6.565, 8.359], [-1.012, -1.914, 8.359], [-6.351, -1.914, 8.359], [-1.012, -11.215, 8.359], [-6.351, 2.736, 8.359], [-4.328, -8.89, 8.359], [-9.667, -8.89, 8.359], [-4.328, -4.24, 8.359], [-9.667, -4.24, 8.359], [-4.328, 0.411, 8.359], [-9.667, 0.411, 8.359], [-0.838, -9.295, 8.622], [-6.178, -9.295, 8.622], [-0.838, -4.645, 8.622], [-6.178, -4.645, 8.622], [-0.838, 0.006, 8.622], [-6.178, 0.006, 8.622], [-4.501, -6.97, 8.622], [-9.841, -6.97, 8.622], [-4.501, -2.32, 8.622], [-9.841, -2.32, 8.622], [-4.501, -11.621, 8.622], [-9.841, 2.331, 8.622], [-1.828, -6.972, 10.041], [-7.198, -6.965, 10.033], [-1.838, -2.307, 10.028], [-7.18, -2.324, 10.028], [-1.844, -11.616, 10.035], [-7.17, 2.333, 10.033], [-3.499, -9.312, 10.026], [-8.836, -9.279, 10.042], [-3.51, -4.629, 10.045], [-8.868, -4.65, 10.037], [-3.51, 0.013, 10.034], [-8.839, 0.006, 10.029], [-1.653, -8.898, 10.293], [-6.952, -8.881, 10.332], [-1.652, -4.231, 10.297], [-7.009, -4.264, 10.317], [-1.654, 0.411, 10.312], [-6.987, 0.41, 10.314], [-3.679, -6.556, 10.429], [-9.062, -6.574, 10.324], [-3.703, -1.913, 10.313], [-9.028, -1.919, 10.303], [-3.712, -11.218, 10.319], [-9.02, 2.748, 10.318], [-4.455, -6.939, 11.762], [-9.785, -6.932, 11.704], [-4.432, -2.299, 11.676], [-9.751, -2.291, 11.675], [-4.413, -11.608, 11.7], [-9.752, 2.36, 11.681], [-0.947, -9.25, 11.682], [-6.277, -9.269, 11.725], [-0.92, -4.609, 11.661], [-6.293, -4.612, 11.697], [-0.94, 0.018, 11.684], [-6.276, 0.034, 11.691], [-4.722, -8.584, 11.811], [-10.079, -8.592, 11.723], [-4.738, -3.957, 11.674], [-10.067, -3.944, 11.692], [-4.72, 0.689, 11.708], [-10.049, 0.703, 11.682], [-0.623, -6.266, 11.666], [-5.988, -6.272, 11.756], [-0.628, -1.636, 11.676], [-5.976, -1.625, 11.705], [-0.659, -10.91, 11.727], [-5.959, -10.92, 11.735], [-3.731, -6.471, 13.156], [-9.027, -6.509, 13.033], [-3.662, -1.968, 13.029], [-8.999, -1.879, 13.012], [-3.631, -11.22, 13.025], [-9.015, 2.765, 13.032], [-1.727, -8.769, 12.982], [-7.07, -8.86, 13.038], [-1.686, -4.232, 13.002], [-7.037, -4.192, 13.036], [-1.713, 0.375, 13.025], [-7.037, 0.448, 13.025], [-3.438, -9.4, 13.218], [-8.854, -9.313, 13.229], [-3.502, -4.439, 13.198], [-8.837, -4.637, 13.211], [-3.494, -0.079, 13.224], [-8.824, -0.008, 13.213], [-1.799, -6.891, 13.169], [-7.273, -6.995, 13.226], [-1.836, -2.334, 13.211], [-7.211, -2.322, 13.215], [-1.872, -11.722, 13.228], [-7.222, 2.321, 13.201], [-9.147, -10.919, 16.272], [-14.426, -8.5, 16.373], [-10.525, -13.768, 16.351], [-15.717, -11.43, 16.277], [-11.78, -16.764, 16.305], [-6.528, -18.916, 16.216], [-13.185, -19.562, 16.362], [-7.745, -21.93, 16.352], [-12.218, -10.641, 16.388], [-6.793, -12.95, 16.346], [-13.525, -13.575, 16.369], [-8.222, -15.84, 16.326], [-14.822, -16.146, 15.362], [-9.546, -18.797, 16.402], [-16.215, -19.35, 16.385], [-10.823, -21.645, 16.319], [-11.177, -8.372, 19.22], [-5.858, -10.728, 19.256], [-12.521, -11.282, 19.266], [-7.174, -13.607, 19.254], [-13.876, -14.222, 19.21], [-8.51, -16.514, 19.228], [-15.161, -17.05, 19.242], [-9.846, -19.432, 19.26], [-8.851, -10.298, 19.222], [-14.175, -7.972, 19.263], [-10.172, -13.193, 19.238], [-15.527, -10.896, 19.222], [-11.517, -16.105, 19.208], [-6.183, -18.456, 19.195], [-12.842, -19.013, 19.247], [-7.499, -21.343, 19.244], [-9.177, -11.005, 22.173], [-14.516, -8.68, 22.173], [-10.512, -13.911, 22.173], [-15.851, -11.586, 22.173], [-11.846, -16.818, 22.173], [-6.507, -19.143, 22.173], [-13.181, -19.724, 22.173], [-7.842, -22.05, 22.173], [-12.18, -10.569, 22.173], [-6.841, -12.894, 22.173], [-13.515, -13.475, 22.173], [-8.176, -15.801, 22.173], [-14.85, -16.382, 22.173], [-9.51, -18.707, 22.173], [-16.185, -19.288, 22.173], [-10.845, -21.614, 22.173], [-11.179, -8.389, 25.106], [-5.84, -10.714, 25.106], [-12.514, -11.296, 25.106], [-7.174, -13.621, 25.106], [-13.849, -14.202, 25.106], [-8.509, -16.527, 25.106], [-15.184, -17.108, 25.106], [-9.844, -19.434, 25.106], [-8.843, -10.278, 25.106], [-14.182, -7.953, 25.106], [-10.178, -13.185, 25.106], [-15.517, -10.86, 25.106], [-11.513, -16.091, 25.106], [-6.173, -18.416, 25.106], [-12.848, -18.998, 25.106], [-7.508, -21.323, 25.106]]}, "structure_relaxed_by_DFT": {"cell_angstrom": [[-10.679, 4.65, 0.0], [0.0, -13.951, 0.0], [0.0, 0.0, 30.606]], "elements": ["Li", "Li", "Li", "Li", "Li", "Li", "Li", "Li", "Li", "Li", "Li", "Li", "O", "O", "O", "O", "O", "O", "O", "O", "O", "O", "O", "O", "Si", "Si", "Si", "Si", "Si", "Si", "Si", "Si", "Si", "Si", "Si", "Si", "O", "O", "O", "O", "O", "O", "O", "O", "O", "O", "O", "O", "O", "O", "O", "O", "O", "O", "O", "O", "O", "O", "O", "O", "Li", "Li", "Li", "Li", "Li", "Li", "Li", "Li", "Li", "Li", "Li", "Li", "Li", "Li", "Li", "Li", "Li", "Li", "Li", "Li", "Li", "Li", "Li", "Li", "O", "O", "O", "O", "O", "O", "O", "O", "O", "O", "O", "O", "Si", "Si", "Si", "Si", "Si", "Si", "Si", "Si", "Si", "Si", "Si", "Si", "O", "O", "O", "O", "O", "O", "O", "O", "O", "O", "O", "O", "O", "O", "O", "O", "O", "O", "O", "O", "O", "O", "O", "O", "Li", "Li", "Li", "Li", "Li", "Li", "Li", "Li", "Li", "Li", "Li", "Li", "Sn", "Sn", "Sn", "Sn", "Sn", "Sn", "Sn", "Sn", "Sn", "Sn", "Sn", "Sn", "Sn", "Sn", "Sn", "Sn", "Sn", "Sn", "Sn", "Sn", "Sn", "Sn", "Sn", "Sn", "Sn", "Sn", "Sn", "Sn", "Sn", "Sn", "Sn", "Sn", "Sn", "Sn", "Sn", "Sn", "Sn", "Sn", "Sn", "Sn", "Sn", "Sn", "Sn", "Sn", "Sn", "Sn", "Sn", "Sn", "Sn", "Sn", "Sn", "Sn", "Sn", "Sn", "Sn", "Sn", "Sn", "Sn", "Sn", "Sn", "Sn", "Sn", "Sn", "Sn"], "positions_angstrom": [[-4.538, -6.996, 5.5], [-9.878, -6.996, 5.5], [-4.538, -2.346, 5.5], [-9.878, -2.346, 5.5], [-4.538, -11.646, 5.5], [-9.878, 2.305, 5.5], [-0.801, -9.321, 5.5], [-6.14, -9.321, 5.5], [-0.801, -4.671, 5.5], [-6.14, -4.671, 5.5], [-0.801, -0.02, 5.5], [-6.14, -0.02, 5.5], [-4.352, -8.863, 5.651], [-9.691, -8.863, 5.651], [-4.352, -4.212, 5.651], [-9.691, -4.212, 5.651], [-4.352, 0.438, 5.651], [-9.691, 0.438, 5.651], [-0.987, -6.538, 5.651], [-6.327, -6.538, 5.651], [-0.987, -1.887, 5.651], [-6.327, -1.887, 5.651], [-0.987, -11.188, 5.651], [-6.327, -11.188, 5.651], [-1.743, -6.943, 6.988], [-7.082, -6.943, 6.988], [-1.743, -2.292, 6.988], [-7.082, -2.292, 6.988], [-1.743, -11.593, 6.988], [-7.082, 2.358, 6.988], [-3.597, -9.268, 6.988], [-8.936, -9.268, 6.988], [-3.597, -4.618, 6.988], [-8.936, -4.618, 6.988], [-3.597, 0.033, 6.988], [-8.936, 0.033, 6.988], [-2.046, -8.6, 6.983], [-7.385, -8.6, 6.983], [-2.046, -3.95, 6.983], [-7.385, -3.95, 6.983], [-2.046, 0.701, 6.983], [-7.385, 0.701, 6.983], [-3.294, -6.275, 6.983], [-8.633, -6.275, 6.983], [-3.294, -1.625, 6.983], [-8.633, -1.625, 6.983], [-3.294, -10.926, 6.983], [-8.633, 3.026, 6.983], [-1.012, -6.565, 8.359], [-6.351, -6.565, 8.359], [-1.012, -1.914, 8.359], [-6.351, -1.914, 8.359], [-1.012, -11.215, 8.359], [-6.351, 2.736, 8.359], [-4.328, -8.89, 8.359], [-9.667, -8.89, 8.359], [-4.328, -4.24, 8.359], [-9.667, -4.24, 8.359], [-4.328, 0.411, 8.359], [-9.667, 0.411, 8.359], [-0.838, -9.295, 8.622], [-6.178, -9.295, 8.622], [-0.838, -4.645, 8.622], [-6.178, -4.645, 8.622], [-0.838, 0.006, 8.622], [-6.178, 0.006, 8.622], [-4.501, -6.97, 8.622], [-9.841, -6.97, 8.622], [-4.501, -2.32, 8.622], [-9.841, -2.32, 8.622], [-4.501, -11.621, 8.622], [-9.841, 2.331, 8.622], [-1.827, -6.974, 10.045], [-7.186, -6.957, 10.049], [-1.838, -2.308, 10.038], [-7.177, -2.321, 10.042], [-1.838, -11.609, 10.047], [-7.165, 2.337, 10.046], [-3.502, -9.297, 10.047], [-8.83, -9.275, 10.047], [-3.506, -4.633, 10.05], [-8.861, -4.642, 10.045], [-3.508, 0.017, 10.043], [-8.836, 0.005, 10.041], [-1.639, -8.901, 10.291], [-6.945, -8.879, 10.324], [-1.642, -4.232, 10.291], [-6.993, -4.262, 10.316], [-1.64, 0.412, 10.302], [-6.976, 0.413, 10.315], [-3.688, -6.562, 10.395], [-9.059, -6.57, 10.308], [-3.707, -1.911, 10.304], [-9.033, -1.924, 10.3], [-3.709, -11.217, 10.311], [-9.022, 2.749, 10.306], [-4.442, -6.935, 11.75], [-9.772, -6.934, 11.693], [-4.427, -2.292, 11.676], [-9.753, -2.289, 11.679], [-4.41, -11.602, 11.696], [-9.748, 2.361, 11.676], [-0.938, -9.256, 11.684], [-6.264, -9.268, 11.717], [-0.912, -4.607, 11.661], [-6.278, -4.611, 11.7], [-0.926, 0.025, 11.678], [-6.266, 0.038, 11.697], [-4.714, -8.584, 11.792], [-10.064, -8.593, 11.712], [-4.726, -3.952, 11.681], [-10.063, -3.944, 11.702], [-4.712, 0.694, 11.708], [-10.042, 0.704, 11.677], [-0.624, -6.266, 11.671], [-5.98, -6.27, 11.752], [-0.621, -1.63, 11.677], [-5.971, -1.622, 11.707], [-0.643, -10.914, 11.727], [-5.956, -10.921, 11.725], [-3.702, -6.469, 13.116], [-8.995, -6.513, 13.012], [-3.65, -1.932, 13.015], [-8.994, -1.867, 13.008], [-3.63, -11.203, 13.019], [-8.998, 2.768, 13.019], [-1.728, -8.789, 12.981], [-7.058, -8.868, 13.031], [-1.677, -4.21, 12.995], [-7.03, -4.177, 13.031], [-1.7, 0.402, 13.012], [-7.028, 0.451, 13.029], [-3.462, -9.371, 13.244], [-8.851, -9.306, 13.22], [-3.487, -4.504, 13.188], [-8.829, -4.646, 13.198], [-3.483, -0.051, 13.214], [-8.826, 0.003, 13.234], [-1.822, -6.915, 13.16], [-7.238, -7.005, 13.237], [-1.838, -2.325, 13.206], [-7.202, -2.305, 13.223], [-1.859, -11.694, 13.244], [-7.197, 2.332, 13.228], [-9.161, -10.942, 16.17], [-14.461, -8.494, 16.229], [-10.525, -13.772, 16.129], [-15.779, -11.408, 16.119], [-11.784, -16.719, 16.152], [-6.572, -18.945, 16.062], [-13.092, -19.593, 16.289], [-7.82, -21.916, 16.255], [-12.193, -10.499, 16.248], [-6.736, -12.747, 16.353], [-13.512, -13.421, 16.244], [-8.178, -15.708, 16.339], [-14.784, -16.113, 15.461], [-9.57, -18.695, 16.275], [-16.046, -18.966, 16.377], [-10.824, -21.615, 16.126], [-11.135, -8.292, 19.05], [-5.872, -10.755, 19.167], [-12.489, -11.205, 19.133], [-7.193, -13.615, 19.159], [-13.854, -14.142, 19.081], [-8.517, -16.512, 19.176], [-15.182, -17.054, 18.837], [-9.827, -19.36, 19.131], [-8.915, -10.419, 19.106], [-14.218, -8.097, 19.124], [-10.26, -13.324, 19.052], [-15.58, -11.013, 19.076], [-11.608, -16.224, 19.064], [-6.233, -18.588, 19.04], [-12.897, -19.122, 19.184], [-7.583, -21.449, 19.147], [-9.192, -11.028, 22.075], [-14.531, -8.703, 22.075], [-10.527, -13.934, 22.075], [-15.866, -11.609, 22.075], [-11.862, -16.841, 22.075], [-6.522, -19.166, 22.075], [-13.196, -19.747, 22.075], [-7.857, -22.073, 22.075], [-12.195, -10.592, 22.075], [-6.856, -12.917, 22.075], [-13.53, -13.498, 22.075], [-8.191, -15.824, 22.075], [-14.865, -16.405, 22.075], [-9.526, -18.73, 22.075], [-16.2, -19.312, 22.075], [-10.86, -21.637, 22.075], [-11.194, -8.412, 25.009], [-5.855, -10.737, 25.009], [-12.529, -11.318, 25.009], [-7.19, -13.644, 25.009], [-13.864, -14.225, 25.009], [-8.524, -16.55, 25.009], [-15.199, -17.132, 25.009], [-9.859, -19.457, 25.009], [-8.858, -10.301, 25.009], [-14.198, -7.976, 25.009], [-10.193, -13.208, 25.009], [-15.532, -10.882, 25.009], [-11.528, -16.114, 25.009], [-6.189, -18.44, 25.009], [-12.863, -19.021, 25.009], [-7.523, -21.346, 25.009]]}, "run_times": ["search of a film's placings with PET-MAD (208 atoms): 126 s on 16 vCPUs (Intel Xeon).", "r²SCAN+rVV10 relaxation of a slab, 5 runs (64 to 208 atoms): 97 to 795 s each on 16 vCPUs (AMD EPYC).", "r²SCAN+rVV10 levels of a slab (208 atoms): 138 s on 16 vCPUs (AMD EPYC)."]}